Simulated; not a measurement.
{"formula": "ScNi3Ge2", "space_group": "P6_3/mmc", "property": "orbital make-up of the electronic states", "method": {"name": "r²SCAN, with Löwdin's projections of the states", "program": "our DFT code", "known_error": "In our tests on 61 crystals, our DFT code and VASP agreed within 0.05 eV on a centre and 1 point on a share nine times in ten, but another choice of orbitals often changes a share by 10 to 60% of itself, and typically moves a centre by 0.1 eV, or by 0.3 for an early metal's d and 0.7 for a metal's p."}, "notes": ["Our DFT code projects the states on free atoms' orbitals, made orthogonal by Löwdin's method, and our own script averages over energy, so counts and shares are approximate.", "A shell's centre is the mean energy of the middle 80% of its filled states, over all its element's atoms, and its marks are the means around their 10% and 90% points. Its count includes its share of the bonds, so a formally empty shell has one too.", "Energies are from the Fermi level, and states are counted down to −12 eV, or −17 for Sc 3d, Ge 4s and Ge 4p. A shell may have gaps between its marks, so its centre is a mean and needn't be a level. Weight in a distant band can pull a mark far out, and the centre too.", "Densities of states are of both spins, and are converged to about 5%, except beside narrow peaks and in dips. Those at the Fermi level are averaged over about 0.1 eV, so beside a steep edge they take in its tail.", "The rest of the states lies in shells that aren't named, such as most elements' outer s, or in no orbital, as between the atoms. Most metals' empty p shells aren't projected on, so their neighbours' counts and shares take in part of that weight.", "The d shell of Sc is wide enough to take in part of the neighbours' states, so its weight in the filled states and at the Fermi level can be too high."], "values": {"filled_shells": {"Sc 3d": {"electrons_per_atom": 1.9, "centre_eV": -2.29, "lower_mark_eV": -6.6, "upper_mark_eV": -0.3}, "Ni 3d": {"electrons_per_atom": 8.9, "centre_eV": -2.13, "lower_mark_eV": -3.9, "upper_mark_eV": -0.9}, "Ge 4s": {"electrons_per_atom": 1.5, "centre_eV": -9.56, "lower_mark_eV": -11.2, "upper_mark_eV": -5.1}, "Ge 4p": {"electrons_per_atom": 3.2, "centre_eV": -3.9, "lower_mark_eV": -6.2, "upper_mark_eV": -1.1}}, "states_at_the_fermi_level_per_eV_per_atom": 0.56, "mean_states_per_eV_per_atom_in_ranges_from_the_fermi_level": {"−1.5 to 0 eV": 1.19, "−0.3 to 0 eV": 0.53, "0 to 0.3 eV": 0.55, "0 to 1.5 eV": 0.49}, "shares_at_the_fermi_level_percent": {"Ni 3d": 51, "Sc 3d": 21, "Ge 4p": 19, "Ge 4s": 2, "the rest": 7}, "states_at_the_fermi_level_per_eV_per_atom_of_its_element": {"Sc 3d": 0.71, "Ni 3d": 0.56, "Ge 4s": 0.032, "Ge 4p": 0.32}}, "structure": {"cell": {"a": 3.962, "c": 12.212}, "sites": [["Sc", "2b", 0, 0, 0.25], ["Ni", "2a", 0, 0, 0], ["Ni", "4f", "1/3", "2/3", 0.0863], ["Ge", "4f", "1/3", "2/3", 0.6118]], "relaxed_in": "r²SCAN", "starting_structure": "a guess, made by putting other elements into a known structure and scaling its cell"}, "ground_state": {"method": "r²SCAN", "program": "our DFT code", "energy_above_hull_meV_per_atom": 40, "magnetic_order": "none"}, "notes_on_the_results": {"notes": ["Within 1.5 eV of the Fermi level the density of states, per eV and atom and averaged over about 0.1 eV, is highest (2.63) at −1.25 eV. It stays above half of that from −2.53 to −1.02 eV, which reaches beyond those 1.5 eV. Within 1.5 eV of the Fermi level it is lowest (0.44) at +0.90 eV.", "The remaining notes are on the crystal's structure and ground state.", "Another structure of this formula, one from Alexandria in space group C2/m, lies 32 meV per atom below the crystal."]}, "run_times": {"this_property": ["Our DFT code, r²SCAN single point with density of states (12 atoms, 300 k-points, 2,166-point k-mesh for the density of states): 20 s on 16 vCPUs (Intel Xeon)."]}}